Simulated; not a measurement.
{"formula": "Co3Au2Ga8", "space_group": "Cmmm", "property": "Mössbauer parameters", "of": {"nucleus": "197Au"}, "method": {"name": "r²SCAN", "program": "dft", "known_error": "Those of linear gold(I) were 11 to 38% too small, and those of square-planar gold(III) up to 1.9 mm/s off, most of all where the measured one is near zero. These runs use the DFT code's usual PAW data, as the ground state did."}, "notes": ["The hyperfine field rests on the calculated magnetic order, leaves out its orbital and dipolar parts, which can be as large, and isn't given as a value. It has hardly been tested at this nucleus, and may be several times off.", "Spin–orbit coupling is left out, which can move the gradients at and beside Au. In our tests it moved some heavy elements' by next to nothing, and Bi's in Bi₂Se₃ by over half.", "The gradients are those of the magnetic state, whose order, uneven filling of the orbitals or slight distortion can give a site a gradient or an asymmetry that the structure's symmetry forbids.", "The line was fitted to shifts from −1.47 to +2.45 mm/s, so one outside that range may be further off.", "The remaining notes are on the crystal's structure and ground state.", "r²SCAN puts the magnetic metals Cr, Fe and Co too low in energy beside many of their compounds, so one that has been made can seem unstable, most of all where that element is among its competing phases.", "r²SCAN can give a metal moments that are too large, or that the real one lacks, and can choose the wrong order."], "values": {"sites": {"Au": {"isomer_shift_mm_per_s": null, "quadrupole_splitting_mm_per_s": -0.59, "Vzz_1e21_V_per_m2": -5.46, "asymmetry": 0.27, "Vzz_axis": "along b", "contact_hyperfine_field_T": null}}}, "structure": {"cell": {"a": 7.969, "b": 12.633, "c": 4.003}, "sites": [["Co", "2a", 0, 0, 0], ["Co", "4h", 0.24, 0, 0.5], ["Au", "4i", 0, 0.2518, 0], ["Ga", "4j", 0, 0.1176, 0.5], ["Ga", "4j", 0, 0.3959, 0.5], ["Ga", "8p", 0.241, 0.391, 0]], "relaxed_in": "r²SCAN", "starting_structure": "a calculated one from the Alexandria database"}, "ground_state": {"method": "r²SCAN", "program": "dft", "energy_above_hull_meV_per_atom": 40, "magnetic_order": "antiferromagnetic"}, "notes_on_the_results": {"notes": ["The parameters are for atoms at rest. Velocities are for the γ ray of 77.3 keV. The splitting has the sign of eQVzz, for the ground level's tabulated quadrupole moment Q of +547 mb (Stone, IAEA, INDC(NDS)-0833, 2021).", "At Au the isomer shift comes out as +4.48 mm/s.", "At Au, a coarser mesh of k-points changes the quadrupole splitting by 0.05 mm/s.", "At Au the calculation gives a contact hyperfine field of size 19.2 T.", "By Löwdin's projections in the DFT code, Au's d orbitals hold 9.53 electrons, and dxy + dx²−y² − (dxz + dyz)/2 − dz² is +0.05, with z along the axis of Vzz. These counts move charge from anions to cations, so they compare only between sites with like neighbours, and to about 0.03 electron. A positive imbalance makes Vzz more positive, but uneven p orbitals, which aren't counted, often outweigh it.", "The isomer shift is against a source in Pt, from the density at the nucleus by a straight line that is fitted to the measured shifts of 12 sites. It misses those by nearly a fifth of their range, so the shift isn't given as a value."]}, "run_times": {"this_property": ["r²SCAN single point with electric field gradients (26 atoms, 256 k-points, spin-polarised): 5.3 min on 16 vCPUs (Intel Xeon).", "r²SCAN single point with electric field gradients on a coarser k-mesh as a check (26 atoms, 135 k-points, spin-polarised): 93 s on 16 vCPUs (Intel Xeon).", "r²SCAN single point (26 atoms, 270 k-points, spin-polarised): 2.4 min on 16 vCPUs (AMD EPYC).", "Together these used 2.5 vCPU-hours."]}}